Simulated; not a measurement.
{"formula": "HfCoAl", "space_group": "P-62m", "property": "electric field gradients and quadrupole couplings", "method": {"name": "r²SCAN", "program": "dft", "known_error": "In our tests on 74 crystals, none a known magnet or with a U, 83 quadrupole couplings lay typically 10% from the measured ones, but small ones can be far off, and in four salts with nearly degenerate d orbitals Fe's Mössbauer splittings were mostly 1.6 to 3 times too large."}, "notes": ["The gradients are for atoms at rest. Vzz is the tensor's principal value of largest size. A coupling is the size of eQVzz/h, for the isotope's tabulated quadrupole moment Q (Stone, IAEA, INDC(NDS)-0833, 2021). A site's number counts its element's sites in the structure's order.", "Spin–orbit coupling is left out, which can move the gradients at and beside Hf. In our tests it moved some heavy elements' by next to nothing, and Bi's in Bi₂Se₃ by over half.", "The gradients are those of the magnetic state, whose order, uneven filling of the orbitals or slight distortion can give a site a gradient or an asymmetry that the structure's symmetry forbids. Where it makes a site's atoms differ, the largest is given. An NQR line leaves out the hyperfine field of that order, which would split it.", "The remaining notes are on the crystal's structure and ground state.", "r²SCAN puts the magnetic metals Cr, Fe and Co too low in energy beside many of their compounds, so one that has been made can seem unstable, most of all where that element is among its competing phases.", "r²SCAN can give a metal moments that are too large, or that the real one lacks, and can choose the wrong order."], "caution": "Some of these results are doubtful; see the notes after them.", "structure": {"cell": {"a": 6.993, "c": 3.258}, "sites": [["Hf", "3f", 0.405, 0, 0], ["Co", "1a", 0, 0, 0], ["Co", "2d", "1/3", "2/3", 0.5], ["Al", "3g", 0.743, 0, 0.5]], "relaxed_in": "r²SCAN", "starting_structure": "a calculated one from the Open Quantum Materials Database"}, "values": {"sites": {"Hf": {"Vzz_1e21_V_per_m2": 11.6, "asymmetry": 0.46, "isotope": "177Hf", "quadrupole_coupling_size_MHz": 942, "highest_NQR_line_MHz": 197}, "Co1": {"Vzz_1e21_V_per_m2": 10.8, "asymmetry": 0.0, "isotope": "59Co", "quadrupole_coupling_size_MHz": 110, "highest_NQR_line_MHz": 23.5}, "Co2": {"Vzz_1e21_V_per_m2": 8.83, "asymmetry": 0.0, "isotope": "59Co", "quadrupole_coupling_size_MHz": 89.6, "highest_NQR_line_MHz": 19.2}, "Al": {"Vzz_1e21_V_per_m2": 1.07, "asymmetry": 0.2, "Vzz_axis": "along c", "isotope": "27Al", "quadrupole_coupling_size_MHz": 3.78, "highest_NQR_line_MHz": 1.12}}}, "ground_state": {"method": "r²SCAN", "program": "dft", "energy_above_hull_meV_per_atom": 11, "magnetic_order": "ferrimagnetic", "kind_of_order_is_decided_in_this_method": false}, "notes_on_the_results": {"notes": ["By Löwdin's projections, Al's p orbital along the axis of Vzz holds 0.79 electrons, and the two across it 0.87 each on average. These counts move charge from anions to cations, so they compare only between sites with like neighbours, and to about 0.03 electron. In our tests an imbalance of under 0.2 electron followed the gradient poorly.", "At Hf, Co1 and Co2, a coarser mesh of k-points may change the gradient by up to a quarter, or by 0.04 × 10²¹ V/m² where it is small.", "The remaining notes are on the crystal's structure and ground state.", "The magnetic order is undecided, since most of the net moment is that of Co spins, alone or in chains or layers, on which the other spins' couplings largely cancel, and no order was obtained that differs only in that these alternate."]}, "run_times": {"this_property": ["r²SCAN single point with electric field gradients, 2 runs (9 atoms, spin-polarised): 64 s (1,620 k-points) and 2.2 min (3,600 k-points) on 16 vCPUs (AMD EPYC).", "r²SCAN single point (9 atoms, 720 k-points, spin-polarised): 44 s on 16 vCPUs (AMD EPYC).", "Together these used 64 vCPU-minutes."]}}